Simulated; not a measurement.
{"material": "A free film of polar orthorhombic (Pca2₁) ZrO2 with (111) faces, 5 layers of cations thick, at +3% biaxial strain, with 1 × (OH⁻ added on the polarisation's positive face and H⁺ added on its negative one) in the cell", "series": ["A free film of polar orthorhombic (Pca2₁) ZrO2 with (111) faces, 5 layers of cations thick, with 1 × (OH⁻ added on the polarisation's positive face and H⁺ added on its negative one) in the cell. What changes is the strain.", "A free film of polar orthorhombic (Pca2₁) ZrO2 with (111) faces, 5 layers of cations thick, at +3% biaxial strain. What changes is what cancels the polarisation's bound charge.", "A free film of a compound in the phase polar orthorhombic (Pca2₁) with (111) faces, 5 layers of cations thick, at +3% biaxial strain, with 1 × (OH⁻ added on the polarisation's positive face and H⁺ added on its negative one) in the cell. What changes is the compound."], "method": "Plane-wave PAW DFT in VASP 6.6.1, with static nuclei and a 600 eV cutoff, on a neutral periodic film of Zr20O41H2 with 14 Å of vacuum and a dipole correction. It was cut from the crystal's r²SCAN+rVV10 structure (indexed on a cell of 5.273, 5.062 and 5.085 Å at 90.0°, 90.0° and 90.0°), with a face of 7.390 × 7.529 Å at 60.8°. Energies are on a 1×2 k-mesh that is shifted off Γ. Levels are on a 2×2 one with Γ, which can miss a band's edge, and so are HSE06's energies, as differences from r²SCAN+rVV10's. One-shot HSE06 is HSE06's energy and levels on r²SCAN+rVV10's orbitals, without self-consistency. There is no vibrational energy, substrate or electrode. The learned potential PET-MAD, with an electrostatic term of ours, relaxed 792 arrangements of a face on 1 cut of the crystal, with the inside held, and then 48 whole films. It also relaxed 3 starts made from the forms that like films take at another thickness or strain, in a smaller cell or in a like compound. With steps from PET-MAD, r²SCAN+rVV10 relaxed 2 structures, and this is the lowest that keeps the phase. The others ended +0.04 eV from it. No larger cell was searched, and no other phase unless this film or a like one fell into it. Every atom was free, with no symmetry. The other functionals' values are single points on that structure and on its crystal's. By our own marks, a film keeps its phase if at most a twentieth of its middle layers' bonds break, as few are new, and as vectors they lie within 0.35 Å of the crystal's on average. A bond that moves by over 1.2 Å counts as broken.", "known_errors": ["We have no measured energy for this sort of ending.", "The crystals' ionisation energies in HSE06, one-shot or self-consistent, against 9 from photoemission on oxides and GaN: 7% off on average (our mark is 10%), and 3 are too large in size; the changes between them are 71% off (mark 50%), and 24 of 27 go the right way. This missed our marks.", "A search with twice the effort, from another seed, found a lower form, by over 0.02 J/m², in 3 of 34 films with an ending or moved ions that keep their phase. The largest gain was 0.09 J/m², or 8% of their mean surface energy.", "The records give the forms so found, but a film with no such start may have missed as much.", "With hydrogen on the faces, the levels depend on which of several nearly tied arrangements is lowest. In 33 of our first 94 watered films with several forms, those within 0.1 eV of each other differed by over 0.5 eV in the vacuum's step, and by up to 1.9 eV, or 30% of an ionisation energy.", "In PBEsol, Quantum ESPRESSO's energies for each area differ from VASP's by 1.1% on average, in 82 of our bare films.", "On average over the 319 of our bare ZrO2 films that had both, one-shot HSE06 differs from self-consistent HSE06 by 0.2% in the energy for each area, +0.05 eV (+0.6%) in the ionisation energy and +0.12 eV (+2.4%) in the gap."], "thickness_at_the_crystal's_density_nm": 1.45, "r²SCAN+rVV10_phase": "Of the 53 bonds that its middle has as cut, it has broken 0, and it has made 0 new. As vectors they lie 0.07 Å from the crystal's. The coordination there is 6.5. So it keeps its phase.", "energies": {"about": "The film's energy over that of its crystal under the same strain and the gases, for the area of its two faces, so it's their mean. The cell takes up 1 H2O, as free molecules at 0 K.", "surface_energy_J_per_m2": {"r²SCAN+rVV10": 1.292, "r²SCAN": 1.098, "PBEsol": 1.048, "LDA": 1.209, "one-shot HSE06": 1.041, "spread_as_percent_of_the_main_value": 19}, "the_compound's_usual_phase": "monoclinic (P2₁/c)", "the_film's_energy_over_that_phase's_crystal_and_the_gases_meV_per_cation": {"r²SCAN+rVV10": 485.9, "r²SCAN": 430.8, "PBEsol": 435.5, "LDA": 503.4, "one-shot HSE06": 437.5}, "its_own_crystal's_part_of_that_meV_per_cation": {"r²SCAN+rVV10": 94.4, "r²SCAN": 98.3, "PBEsol": 118.1, "LDA": 137.1, "one-shot HSE06": 122.0}, "energy_of_the_change_from_the_bare_film_eV": {"for": "each pair of charges", "r²SCAN+rVV10": -1.808, "r²SCAN": -1.691, "PBEsol": -1.472, "LDA": -1.63, "one-shot HSE06": -1.394, "methods_agree_on_the_sign": "yes"}}, "r²SCAN+rVV10_stress": {"about": "The film's stress beyond its crystal's, as the mean of its two faces. It's positive where a face would shrink, and x is along the cell's first axis.", "surface_stress_N_per_m": {"xx": 3.51, "yy": 2.26, "xy": -0.46}, "the_crystal's_own_GPa": {"xx": 8.37, "yy": 8.0, "xy": 1.0}}, "r²SCAN+rVV10_polarisation": {"the_crystal's_bound_charge_by_formal_charges": "0.67 e on each face of the cell (22 μC/cm²), positive on the bottom", "opposite_charge_of_the_moved_ions_e": 1, "cations'_mean_shift_against_the_anions_along_x_y_and_the_normal_A": {"in_the_crystal": [0.189, -0.086, -0.122], "in_the_film's_middle": [0.193, -0.104, -0.165]}, "about_that_shift": "The film's is the crystal's, plus the mean change in each middle cation's offset from the centre of the 8 anions that are its nearest in the unstrained crystal. ", "that_shift_in_the_middle_along_the_crystal's_as_percent_of_it": 113}, "levels_eV": {"the_top's_vacuum_over_the_bottom's": {"r²SCAN+rVV10": -0.79, "r²SCAN": -0.8, "PBEsol": -0.72, "LDA": -0.73}, "about_the_edges": "Against the vacuum beside each face. The film's own edges are its last filled and first empty levels, wherever in the film they lie. The crystal's edges are those of the bulk, placed by the mean potential at the middle layers' cations, so they leave out surface states and confinement.", "the_film's_own_edges": {"r²SCAN+rVV10": {"top": {"ionisation_energy": 6.05, "electron_affinity": 1.9}, "bottom": {"ionisation_energy": 6.85, "electron_affinity": 2.7}, "gap": 4.15}, "one-shot HSE06": {"top": {"ionisation_energy": 6.8, "electron_affinity": 1.44}, "bottom": {"ionisation_energy": 7.59, "electron_affinity": 2.23}, "gap": 5.36}}, "the_crystal's_edges": {"r²SCAN+rVV10": {"top": {"ionisation_energy": 6.21, "electron_affinity": 1.9}, "bottom": {"ionisation_energy": 7.01, "electron_affinity": 2.69}, "gap": 4.32}, "one-shot HSE06": {"top": {"ionisation_energy": 6.95, "electron_affinity": 1.42}, "bottom": {"ionisation_energy": 7.74, "electron_affinity": 2.22}, "gap": 5.53}}, "change_in_the_crystal's_ionisation_energy_from_the_bare_film_as_the_faces'_mean": {"r²SCAN+rVV10": -0.38, "one-shot HSE06": -0.37, "methods_agree_on_the_sign": "yes"}}, "r²SCAN+rVV10_structure": {"about": "Coordinations are Hoppe's effective ones, with their weighted bond lengths. An anion's charge is Bader's, with its hydrogens'. A face's anions are those down to 1.2 Å under its outer layer of cations.", "space_group_within_0.05_A": "P1", "its_cut_leaves_two_like_faces": false, "the_crystal": {"coordination": 6.5, "bond_A": 2.154, "bader_charge_e": 2.68, "anions": ["4 O on 3 cations at 2.13 Å, -1.33 e", "4 O on 4 cations at 2.23 Å, -1.35 e"]}, "layers_of_cations_from_the_top": {"coordination": [5.5, 6.5, 6.5, 6.5, 5.7], "bond_A": [2.133, 2.158, 2.159, 2.154, 2.136], "bader_charge_e": [2.65, 2.68, 2.68, 2.68, 2.65]}, "spacings_between_them_A": [2.88, 2.893, 2.889, 2.883], "their_changes_from_the_crystal's_percent": [-0.4, 0.1, -0.1, -0.3], "each_face's_anions_and_any_foreign_ones_inside": {"top": ["2 O on 2 cations at 2.06 Å, -1.31 e", "3 O on 3 cations at 2.19 Å, -1.34 e", "2 O on 4 cations at 2.22 Å, -1.34 e", "1 OH on 2 cations at 2.24 Å, -0.72 e"], "bottom": ["2 O on 2 cations at 2.03 Å, -1.29 e", "4 O on 3 cations at 2.17 Å, -1.33 e", "1 O on 4 cations at 2.20 Å, -1.35 e", "1 OH on 2 cations at 2.23 Å, -0.69 e"]}, "cell_A": [[7.39, 0.0, 0.0], [3.679, 6.569, 0.0], [0.0, 0.0, 29.7]], "fractional_positions": {"H": "0.3107 0.2915 0.7645; 0.9275 0.5970 0.2355", "O": "0.2637 0.2427 0.7397; 0.7562 0.9496 0.7246; 0.8151 0.3183 0.7169; 0.3155 0.8534 0.7157; 0.1701 0.6108 0.7022; 0.6846 0.6692 0.6790; 0.5329 0.2567 0.6658; 0.1510 0.1849 0.6654; 0.9527 0.9476 0.6389; 0.4218 0.6281 0.6267; 0.9951 0.5403 0.6236; 0.4953 0.9780 0.6224; 0.8203 0.3260 0.6016; 0.3438 0.3438 0.5809; 0.8089 0.8618 0.5700; 0.2001 0.9374 0.5680; 0.6029 0.6336 0.5404; 0.0696 0.3272 0.5302; 0.6547 0.2247 0.5268; 0.1551 0.6646 0.5252; 0.4753 0.0129 0.5054; 0.0047 0.0280 0.4843; 0.4650 0.5427 0.4708; 0.8506 0.6319 0.4705; 0.2547 0.3135 0.4436; 0.7239 0.0176 0.4339; 0.3183 0.9069 0.4296; 0.8141 0.3512 0.4281; 0.1352 0.7023 0.4086; 0.6652 0.7093 0.3852; 0.4895 0.3190 0.3732; 0.1202 0.2281 0.3718; 0.8982 0.0137 0.3503; 0.9815 0.5959 0.3356; 0.3762 0.7083 0.3337; 0.4813 0.0218 0.3316; 0.7526 0.3963 0.3135; 0.3212 0.3660 0.2815; 0.7829 0.9173 0.2777; 0.1253 0.0268 0.2763; 0.8799 0.5262 0.2551", "Zr": "0.9863 0.0005 0.7026; 0.4871 0.0043 0.6941; 0.0028 0.4618 0.6941; 0.4841 0.5363 0.6916; 0.6803 0.6718 0.6033; 0.6624 0.1625 0.6012; 0.1567 0.2030 0.5955; 0.1425 0.6986 0.5945; 0.3388 0.3512 0.5060; 0.3277 0.8382 0.5022; 0.8095 0.8940 0.4989; 0.7999 0.3852 0.4978; 0.9981 0.0423 0.4112; 0.9892 0.5243 0.4054; 0.4603 0.0655 0.4000; 0.4667 0.5804 0.3991; 0.6758 0.7128 0.3120; 0.6098 0.2138 0.3084; 0.0847 0.8088 0.3061; 0.1017 0.2837 0.3010"}}, "run_times": ["a crystal's r²SCAN+rVV10 relaxation in VASP, with steps from PET-MAD, 2 runs (12 atoms): 274 to 1,361 s each on 16 vCPUs (AMD EPYC).", "a crystal's r²SCAN+rVV10 relaxation in VASP, with steps from PET-MAD (12 atoms): 849 s on 8 vCPUs (AMD EPYC).", "a search of the faces with the learned potential PET-MAD, 5 runs (60 to 63 atoms): 323 to 595 s each on 16 vCPUs (AMD EPYC, Intel Xeon).", "a film's r²SCAN+rVV10 relaxation in VASP, with steps from PET-MAD, 6 runs (60 to 63 atoms): 565 to 2,262 s each on 16 vCPUs (AMD EPYC, Intel Xeon).", "relaxations with the learned potential PET-MAD, 3 runs (60 to 63 atoms): 56 to 121 s each on 8 vCPUs (AMD EPYC).", "a film's single points in VASP, in r²SCAN+rVV10, r²SCAN, PBEsol and the LDA, with Bader's charges by critic2, 2 runs (60 to 63 atoms): 948 to 1,320 s each on 16 vCPUs (AMD EPYC).", "a film's one-shot HSE06 single point in VASP, after one in r²SCAN+rVV10 (63 atoms): 1,139 s on 32 vCPUs (AMD EPYC).", "a crystal's single points in VASP, in r²SCAN+rVV10, r²SCAN, PBEsol and the LDA, with Bader's charges by critic2, 2 runs (12 atoms): 182 to 209 s each on 8 vCPUs (AMD EPYC, Intel Xeon).", "a crystal's one-shot HSE06 single point in VASP, after one in r²SCAN+rVV10, 4 runs (12 atoms): 169 to 297 s each on 8 vCPUs (AMD EPYC).", "a crystal's single points in VASP, in r²SCAN+rVV10, r²SCAN, PBEsol and the LDA, with Bader's charges by critic2, 2 runs (12 atoms): 179 to 240 s each on 16 vCPUs (AMD EPYC).", "a film's one-shot HSE06 single point in VASP, after one in r²SCAN+rVV10 (60 atoms): 1,682 s on 16 vCPUs (Intel Xeon).", "a molecule's r²SCAN+rVV10 relaxation in VASP, and its single points in the other functionals (3 atoms): 457 s on 16 vCPUs (AMD EPYC)."]}